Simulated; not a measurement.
{"formula": "NaSrZnF6", "space_group": "P312", "property": "magnetic ground state among collinear orders", "method": {"name": "r²SCAN", "program": "dft", "known_error": "On oxides and halides that come out as metals without a U in our tests, it told rightly whether a magnet has a net moment or is an antiferromagnet in 25 of 44, and gave moments to 32 of 38 that have no magnetic order. Its competing phases and elements may have used any of our builds. Put on one zero, their energies agreed within 0.13 meV per atom in nine of ten, but about one magnetic run in fifty ended in another state."}, "notes": ["The moments are spins alone, and a site's is that within a sphere whose radius is about 0.4 of its atom's shortest bond.", "Without a U, r²SCAN can turn an insulating oxide or halide with moments into a metal.", "r²SCAN can give a metal moments that are too large, or that the real one lacks, and can choose the wrong order."], "caution": "Some of these results are doubtful; see the notes after them.", "values": {"magnetic_order": "ferromagnetic", "kind_of_order_is_decided_in_this_method": true, "net_moment_μB_per_formula_unit": 1.0, "magnetisation_T": 0.088, "site_moments_μB": {"Zn": 0.28, "F": 0.12}, "spin_polarisation_at_fermi_level_percent": -100, "whole_band_gap_of_the_insulating_spin_eV": 7.32, "list_of_orders": [{"order": "parallel spins", "energy_meV_per_magnetic_atom": 0}, {"order": "spins opposed in none of the Zn–Zn pairs at 5.10 Å and 1/3 at 5.47 Å", "energy_meV_per_magnetic_atom": 9.2}, {"order": "spins opposed in all of the Zn–Zn pairs at 5.10 Å and 2/3 at 5.47 Å", "energy_meV_per_magnetic_atom": 14.3}, {"order": "spins opposed in none of the Zn–Zn pairs at 5.10 Å and 2/3 at 5.47 Å", "energy_meV_per_magnetic_atom": 19.4}]}, "structure": {"cell": {"a": 5.473, "c": 5.096}, "sites": [["Na", "1a", 0, 0, 0], ["Sr", "1d", "1/3", "2/3", 0.5], ["Zn", "1e", "2/3", "1/3", 0], ["F", "6l", 0.3743, 0.0438, 0.7827]], "relaxed_in": "r²SCAN", "starting_structure": "a calculated one from the Alexandria database"}, "ground_state": {"method": "r²SCAN", "program": "dft", "energy_above_hull_meV_per_atom": 64}, "notes_on_the_results": {"notes": ["By their coarse meshes of k-points, the list's energies can be several meV off.", "The polarisation is averaged over about 0.1 eV, and is negative since it favours the minority spin.", "This is the lowest state found from eight collinear starts. The list's distances and energies, per Zn, are from rougher runs with fewer k-points, on the structure relaxed from parallel spins. With the full k-points, and relaxed only where that promised a gain, the best other state of short period (spins opposed in all of the pairs at 5.10 Å and 2/3 at 5.47 Å) lies 14.3 meV per Zn higher. An order that turns over less often, as with two layers up and two down, or unevenly, as with one spin in four, lies closer to parallel spins, at +9.2 meV per Zn with the full k-points, but isn't counted as the best other state. The list leaves out further states, from +30 up.", "The Zn ions lie on a symmetry axis and, by a rough count from the net moment, may have their d level partly filled. Uniform strains that split it led to no clearly lower state, but no run started from a Jahn–Teller distortion that alternates from ion to ion. So r²SCAN could have missed a gap that needs such a distortion, or an order of the orbitals or charges.", "It is a half-metal, with its gap in the majority spin."]}}